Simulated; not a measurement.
{"formula": "Tl2Ba3UO9", "space_group": "P-3m1", "property": "spin–orbit splittings at the band edges", "method": {"name": "r²SCAN with spin–orbit coupling", "program": "dft", "known_error": "In our tests on 11 semiconductors with no atom heavier than tellurium, r²SCAN's split-off energies were typically 5% under the measured ones (in Carrier and Wei, arXiv:cond-mat/0403409), while its gaps are usually too narrow, and its spin splittings have had only one test against measurement (Sakano et al., arXiv:1205.3005)."}, "notes": ["The bands, and so the gap, were made self-consistent with spin–orbit coupling, with no atom moved.", "The crystal has an inversion, which with time reversal keeps every level twofold, so no band's spins are split.", "The remaining notes are on the crystal's structure and ground state.", "Where empty 5f levels set the gap, that in r²SCAN can be far narrower than a hybrid functional's, and we haven't tested it against measurement.", "With spin–orbit coupling a gap in r²SCAN is usually too narrow, so it needn't be nearer the real one than the gap without."], "structure": {"cell": {"a": 6.141, "c": 7.57}, "sites": [["Ba", "1a", 0, 0, 0], ["Ba", "2d", "1/3", "2/3", 0.292], ["Tl", "2d", "1/3", "2/3", 0.8305], ["U", "1b", 0, 0, 0.5], ["O", "3e", 0.5, 0, 0], ["O", "6i", 0.1576, 0.8424, 0.6604]], "relaxed_in": "r²SCAN", "starting_structure": "a guess, made by putting other elements into a known structure and scaling its cell"}, "values": {"r²SCAN_gap_without_the_coupling_eV": 1.54, "r²SCAN_gap_with_the_coupling_eV": 1.37, "valence_top_at": "Γ", "conduction_bottom_at": "H", "valence_spin_splitting_meV": 0, "valence_spin_splitting_coefficient_α_eV_Å": 0, "conduction_spin_splitting_meV": 0, "conduction_spin_splitting_coefficient_α_eV_Å": 0}, "ground_state": {"method": "r²SCAN", "program": "dft", "energy_above_hull_meV_per_atom": 26, "magnetic_order": "none"}, "notes_on_the_results": {"notes": ["Without the coupling, neither edge is a threefold level that lies clear of the other bands, so no split-off energy is given."]}, "run_times": {"this_property": ["r²SCAN+SOC single point with band energies (15 atoms, 36 k-points, with a search for the band edges over many further k-points): 7 s on 16 vCPUs (AMD EPYC)."]}}